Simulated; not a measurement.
{"formula": "TaB2", "space_group": "P6/mmm", "property": "relaxed structure and ground state", "method": {"name": "optB86b-vdW", "program": "VASP 6.6.1", "in_general": "The crystal is relaxed with density functional theory in VASP, a plane-wave PAW code, using optB86b-vdW, a nonlocal van der Waals functional, with spin. DFT starts from a learned potential's guess (PET-MAD or PET-OMat) where that lies near the starting structure, and from the starting structure too where the guess goes far. A few collinear magnetic orders are tried wherever a moment survives, and the relaxation keeps the starting symmetry unless such an order lowers it. All this is at 0 K, for perfectly ordered crystals, without zero-point energy, spin–orbit coupling or a Hubbard U. VASP gives the energies, forces and stresses, and our own optimiser moves the atoms and the cell, with the stress corrected for the finite cutoff."}, "structure": {"cell": {"a": 3.094, "c": 3.318}, "sites": [["Ta", "1a", 0, 0, 0], ["B", "2d", "1/3", "2/3", 0.5]], "relaxed_in": "optB86b-vdW", "starting_structure": "a measured one from the Crystallography Open Database", "before_relaxation": {"space_group": "P6/mmm", "cell": {"a": 3.098, "c": 3.24}, "sites": [["Ta", "1a", 0, 0, 0], ["B", "2d", "1/3", "2/3", 0.5]]}}, "values": {"volume_Å3_per_atom": 9.17, "density_g_per_cm3": 12.23, "formation_energy_eV_per_atom": -0.662, "band_gap_eV": 0.0, "magnetic_order": "none"}, "measured": ["Measured at an unlisted temperature: a = 3.098 Å and c = 3.240 Å (Rieger et al., Monatshefte für Chemie - Chemical Monthly, 1965; COD 1510838). The relaxed volume is 2.1% larger."], "notes_on_the_results": {"notes": ["Relaxed TaB₂: space group P6/mmm, 3 atoms in the primitive cell, 9.17 Å³ per atom, 12.23 g/cm³", "Neighbours: Ta has 12 B at 2.44 Å and 8 Ta (6 at 3.09 and 2 at 3.32 Å). B has 3 B at 1.79 Å and 6 Ta at 2.44 Å.", "Formation energy: −0.662 eV per atom, from bcc Ta (space group Im-3m) and α-rhombohedral B (space group R-3m).", "Magnetism: no moments. No lower state came from starting with parallel spins.", "Band gap (optB86b-vdW): none, so it is a metal. The density of states at the Fermi level, averaged over about 0.1 eV, is 0.33 per eV per atom."]}, "run_times": {"this_calculation": ["VASP, optB86b-vdW single point, 3 runs (3 atoms, light settings): from 14 s (10×10×10 k-mesh) to 22 s (6×6×6 k-mesh, spin-polarised) on 16 vCPUs (AMD EPYC), summing to 51 s.", "The learned potential PET-OMat, finite-difference Hessian to precondition DFT's relaxation, 2 runs (3 atoms): 6 to 10 s each on 4 vCPUs (AMD EPYC).", "VASP, optB86b-vdW relaxation, 2 runs (3 atoms, 3 steps): 24 s (900 k-points) and 49 s (4,624 k-points) on 16 vCPUs (AMD EPYC).", "VASP, optB86b-vdW single point with band energies (3 atoms, 2,028 k-points, bands at 317 k-points): 34 s on 16 vCPUs (AMD EPYC).", "Together these used 43 vCPU-minutes."]}}